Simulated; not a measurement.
{"formula": "LiUBr6", "space_group": "C2", "property": "refractive index and optical absorption", "method": {"name": "r²SCAN+rVV10 by independent particles, moved to HSE06's gap, without excitons, local fields, phonons or spin–orbit coupling", "program": "dft", "known_error": "We have no test on magnets, and in our tests on 54 other crystals with direct gaps over 1.2 eV, it missed the refractive index measured below the gap by 3% on average."}, "notes": ["In a magnet one shift for all transitions is crude, and those within an ion's own shell, which colour many such crystals, are missing. With uranium, spin–orbit coupling could lower the edge by anything from almost nothing to about 1.2 eV, and no value from this spectrum is corrected for that. If p, d or f levels of uranium form a band edge, spin–orbit coupling mixes them, which can brighten a weak or forbidden transition, though not one that parity forbids, and can shrink the spread between polarisations. r²SCAN+rVV10 misplaces the f levels of uranium, so the transitions from or to them are unreliable.", "Spin–orbit coupling, which is left out, splits a partly filled f shell, and may change the gap and this spectrum markedly.", "The onsets share the error of HSE06's gap. We have no test on such magnets, and in our tests on four magnetic dioxides of actinides HSE06 missed the measured gap by 0.3 eV on average.", "The remaining notes are on the crystal's structure and ground state.", "A partly filled 5f shell has several states in r²SCAN, and a calculation can end in one that is up to 0.1 eV per atom above the lowest, with another gap and another ranking of the magnetic orders.", "The ground state's moments on uranium are the spins alone, without the orbital moments that spin–orbit coupling brings. The real moments on uranium, and their order, may be quite different, or they may vanish.", "r²SCAN puts the filled 5f levels of uranium too high and the empty ones too low, so the real gap may be much wider than r²SCAN's, as it was by 1.5 to 2 eV in our tests of three dioxides.", "With spin–orbit coupling a gap in r²SCAN+rVV10 is usually too narrow, so it needn't be nearer the real one than the gap without.", "r²SCAN+rVV10 can choose the wrong magnetic order, or give one to a crystal that really has none."], "caution": "The crystal's structure or ground state is in some doubt; see the notes after the results.", "structure": {"cell": {"a": 6.77, "b": 11.609, "c": 6.723, "beta": 110.14}, "sites": [["Li", "2a", 0, 0, 0], ["U", "2b", 0, 0.1581, 0.5], ["Br", "4c", 0.2371, 0.993, 0.7551], ["Br", "4c", 0.2433, 0.319, 0.7506], ["Br", "4c", 0.2477, 0.1538, 0.2618]], "relaxed_in": "r²SCAN+rVV10", "starting_structure": "a calculated one, made by putting other elements into a structure from the Materials Project or the Crystallography Open Database and relaxing it with the learned potential PET-OMat"}, "values": {"refractive_index_at_long_wavelengths": 2.02, "electronic_permittivity": 4.08, "refractive_index_at_589_nm": 2.13, "refractive_index_at_589_nm_by_polarisation": {"at 3° from a": 2.11, "along b": 2.14, "nearly perpendicular to the ab plane": 2.15}, "birefringence_at_long_wavelengths": 0.028, "birefringence_at_589_nm": 0.037, "abbe_number": null, "onset_of_direct_absorption_at_1_per_μm_eV": 3.05, "onset_above_band_gap_eV": 0.33, "onset_of_direct_absorption_at_10_per_μm_eV": 3.29, "direct_absorption_at_589_nm_per_μm": 0, "efficiency_of_an_ideal_solar_cell_0.5_μm_thick_by_direct_absorption_percent": 4.1}, "ground_state": {"method": "r²SCAN+rVV10", "program": "dft", "energy_above_hull_meV_per_atom": 16, "magnetic_order": "antiferromagnetic"}, "notes_on_the_results": {"notes": ["Every transition is moved up by 1.12 eV, which makes the least direct gap 2.72 eV, as in HSE06. That is also its band gap.", "The transition across r²SCAN+rVV10's least direct gap is forbidden or nearly so: its Kane energy 2|p|²/m is under 0.01 eV. The first transition at that point whose mean Kane energy is 1 eV or more lies 2.79 eV higher.", "Direct absorption that is under 1 per μm, but can still matter in a thick piece, begins at the least direct gap of 2.72 eV.", "Some polarisation reaches 1 per μm at 3.02 eV, and at 3.16 eV all of them do, a spread of 0.14 eV. The first polarisation lies along b and the last at 23° from c, 90° apart.", "Up to 10 eV, the mean ε₂, smoothed by 0.1 eV, has peaks of 3.8 at 3.6 eV, 3.3 at 5.8 eV and 4.3 at 6.9 eV.", "The mean index rises by 0.1139 from 656 to 486 nm, for an Abbe number of 9.9, which doesn't count, since the crystal absorbs at or near those wavelengths.", "Sunlight (AM1.5G) offers 3.8 mA/cm² above the band gap of 2.72 eV, of which a film 500 nm thick on a mirror, with no reflection at its front, absorbs 1.9. With only the radiative loss of a perfect absorber with that gap, a film's efficiency would be 4.1%.", "The remaining notes are on the crystal's structure and ground state.", "The crystal's relaxation moved far from the starting structure.", "The crystal's strongest bonds, judged by their lengths, formed chains before its relaxation, and now form a three-dimensional network.", "The crystal lies 16 meV per atom above another structure of this formula, one built by analogy with a form of BaUI₆, in space group C2/c."]}, "run_times": {"this_property": ["HSE06 single point with band energies, 2 runs (16 atoms, 18 k-points, bands at 5 k-points, spin-polarised): 4.4 to 6.5 min each on 16 vCPUs.", "PBEsol+U single point, 2 runs (16 atoms, 9 k-points, spin-polarised): 15 to 39 s each on 4 vCPUs (Intel Xeon).", "PBEsol+U search for the lowest filling of the orbitals (16 atoms, 9 k-points, spin-polarised, light settings): 91 s on 4 vCPUs (Intel Xeon).", "r²SCAN+rVV10 single point with independent-particle optics, 2 runs (16 atoms, 96 k-points, spin-polarised): 55 s (1 k-point for the optics, 55 empty bands) and 9.5 min (111 empty bands, k·p interpolation between the k-points) on 16 vCPUs.", "Together these used 5.8 vCPU-hours."]}}